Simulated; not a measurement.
{"formula": "CsAlP2Se7", "space_group": "C2", "property": "spin–orbit splittings at the band edges", "method": {"name": "r²SCAN with spin–orbit coupling", "program": "dft", "known_error": "In our tests on 11 semiconductors with no atom heavier than tellurium, r²SCAN's split-off energies were typically 5% under the measured ones (in Carrier and Wei, arXiv:cond-mat/0403409), while its gaps are usually too narrow, and its spin splittings have had only one test against measurement (Sakano et al., arXiv:1205.3005)."}, "notes": ["The bands, and so the gap, were made self-consistent with spin–orbit coupling, with no atom moved.", "Coordinates of k are in the reciprocal axes of the conventional cell.", "The remaining notes are on the crystal's structure and ground state.", "The gap in r²SCAN+rVV10 is typically 20 to 30% too narrow, by our tests."], "values": {"r²SCAN_gap_without_the_coupling_eV": 1.88, "r²SCAN_gap_with_the_coupling_eV": 1.86, "valence_top_at": "near k = (0.17, 0, −0.21)", "conduction_bottom_at": "near k = (0, 0, 0.04)", "valence_spin_splitting_meV": 15, "conduction_spin_splitting_meV": 13, "conduction_spin_splitting_coefficient_α_eV_Å": 0.3}, "structure": {"cell": {"a": 9.105, "b": 10.095, "c": 6.937, "beta": 97.73}, "sites": [["Cs", "2a", 0, 0, 0], ["Al", "2b", 0, 0.5824, 0.5], ["P", "4c", 0.2008, 0.2327, 0.575], ["Se", "2b", 0, 0.0947, 0.5], ["Se", "4c", 0.141, 0.4101, 0.726], ["Se", "4c", 0.156, 0.6063, 0.2229], ["Se", "4c", 0.1806, 0.7544, 0.6771]], "relaxed_in": "r²SCAN+rVV10", "starting_structure": "a calculated one from the Open Quantum Materials Database"}, "ground_state": {"method": "r²SCAN+rVV10", "program": "dft", "energy_above_hull_meV_per_atom": 0, "magnetic_order": "none"}, "notes_on_the_results": {"notes": ["Without the coupling, neither edge is a threefold level that lies clear of the other bands, so no split-off energy is given.", "Spins at the valence edge: the band's two branches lie 15 meV apart, with their spins roughly along [3 0 −2]. The edge is a valley away from the k-points at which time reversal makes them meet, so it has no linear coefficient. Of such points the band comes nearest to the edge at Γ, 6.5 meV lower, near which its branches part by 2αk, with α of 0.15 eV Å along [3 0 1] and next to nothing across it.", "Spins at the conduction edge: the band's two branches lie 13 meV apart. The edge lies 0.038 Å⁻¹ from Γ, where time reversal makes them meet, and 1.8 meV lower than the band there. Near Γ they part by 2αk, with a linear coefficient α of 0.30 eV Å roughly along [3 0 2], 0.08 along [1 0 −3], and next to nothing at right angles to both. The edge's offset is partly in a direction with less splitting, and parts the levels only as 0.022 Å⁻¹ would at the largest α. The spins keep mostly to one axis, along [1 0 −2]. Their component along it makes up 92% of their squared length, with each direction of k weighted by its splitting squared. Rashba's pattern makes up 24% of the spins' squared length, with the same weights."]}, "run_times": {"this_property": ["r²SCAN single point, 2 runs (11 atoms): 21 s (36 k-points) and 49 s (128 k-points) on 4 vCPUs (Intel Xeon).", "r²SCAN single point with band energies (11 atoms, 36 k-points, bands at 72 k-points): 28 s on 16 vCPUs (Intel Xeon).", "r²SCAN single point with band energies (11 atoms, 36 k-points, bands at 5 k-points): 19 s on 4 vCPUs (Intel Xeon).", "r²SCAN+SOC single point with band energies (11 atoms, 36 k-points, with a search for the band edges over many further k-points): 85 s on 16 vCPUs (Intel Xeon).", "Together these used 36 vCPU-minutes."]}}